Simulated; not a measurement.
{"formula": "AuCrO4", "space_group": "P2_1/m", "property": "electric field gradients and quadrupole couplings", "method": {"name": "r²SCAN+U (U = 1 eV on Cr)", "program": "dft", "known_error": "These runs use the DFT code's usual PAW data, as the ground state did."}, "notes": ["The gradients are for atoms at rest. Vzz is the tensor's principal value of largest size. A coupling is the size of eQVzz/h, for the isotope's tabulated quadrupole moment Q (Stone, IAEA, INDC(NDS)-0833, 2021). A site's number counts its element's sites in the structure's order.", "Spin–orbit coupling is left out, which can move the gradients at and beside Au. In our tests it moved some heavy elements' by next to nothing, and Bi's in Bi₂Se₃ by over half.", "The gradients are those of the magnetic state, whose order, uneven filling of the orbitals or slight distortion can give a site a gradient or an asymmetry that the structure's symmetry forbids. Where it makes a site's atoms differ, the largest is given. An NQR line leaves out the hyperfine field of that order, which would split it.", "The remaining notes are on the crystal's structure and ground state.", "r²SCAN+U can choose the wrong magnetic order, or give one to a crystal that really has none."], "caution": "Some of these results are doubtful; see the notes after them.", "values": {"sites": {"Au": {"Vzz_1e21_V_per_m2": 10.9, "asymmetry": 0.16, "Vzz_axis": "at 89° to its shortest bond (to O)", "isotope": "197Au", "quadrupole_coupling_size_MHz": 144, "highest_NQR_line_MHz": 72.4}, "Cr": {"Vzz_1e21_V_per_m2": 2.35, "asymmetry": 0.88, "isotope": "53Cr", "quadrupole_coupling_size_MHz": 8.52, "highest_NQR_line_MHz": 4.77}, "O1": {"Vzz_1e21_V_per_m2": -2.55, "asymmetry": 0.5, "isotope": "17O", "quadrupole_coupling_size_MHz": 1.58, "highest_NQR_line_MHz": 0.453}, "O2": {"Vzz_1e21_V_per_m2": -12.5, "asymmetry": 0.59, "isotope": "17O", "quadrupole_coupling_size_MHz": 7.71, "highest_NQR_line_MHz": 2.18}, "O3": {"Vzz_1e21_V_per_m2": 7.75, "asymmetry": 0.77, "isotope": "17O", "quadrupole_coupling_size_MHz": 4.8, "highest_NQR_line_MHz": 1.32}}}, "structure": {"cell": {"a": 4.864, "b": 7.319, "c": 5.204, "beta": 109.3}, "sites": [["Au", "2a", 0, 0, 0], ["Cr", "2e", 0.4028, 0.25, 0.6985], ["O", "2e", 0.364, 0.25, 0.3827], ["O", "2e", 0.7768, 0.25, 0.8964], ["O", "4f", 0.2561, 0.0619, 0.7706]], "relaxed_in": "r²SCAN+U (U = 1 eV on Cr)", "starting_structure": "a calculated one from the Alexandria database"}, "ground_state": {"method": "r²SCAN+U", "program": "dft", "energy_above_hull_meV_per_atom": 86, "magnetic_order": "antiferromagnetic"}, "notes_on_the_results": {"notes": ["By Löwdin's projections in the DFT code, Au's d orbitals hold 9.18 electrons, and dxy + dx²−y² − (dxz + dyz)/2 − dz² is −0.26, with z along the axis of Vzz. These counts move charge from anions to cations, so they compare only between sites with like neighbours, and to about 0.03 electron. A positive imbalance makes Vzz more positive, but uneven p orbitals, which aren't counted, often outweigh it.", "The gradient at Au is less sure than the known error says. Those of linear gold(I) were 11 to 38% too small, and those of square-planar gold(III) up to 1.9 mm/s off, most of all where the measured one is near zero.", "Where the asymmetry is near 1, Vzz's sign and axis say little.", "The remaining notes are on the crystal's structure and ground state.", "The crystal's relaxation began in space group Cmcm with 12 atoms in the primitive cell, and didn't keep that symmetry.", "Where a spin is spread over several atoms, as here, the gap in r²SCAN+U was mostly from a tenth to nearly all of HSE06's in our tests."]}, "run_times": {"this_property": ["r²SCAN+U single point with electric field gradients (24 atoms, 300 k-points, spin-polarised): 95 s on 16 vCPUs (Intel Xeon).", "r²SCAN+U single point (24 atoms, 300 k-points, spin-polarised): 84 s on 16 vCPUs (AMD EPYC).", "Together these used 48 vCPU-minutes."]}}